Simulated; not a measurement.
{"formula": "GaAl3Sb4", "space_group": "P-43m", "property": "electronic permittivity and Born charges", "method": {"name": "HSE06 perturbation theory, with the ions held, on the structure from r²SCAN+rVV10", "program": "dft", "known_error": "In our tests of HSE06 on 19 crystals without moments, the electronic permittivity was typically 2% from the measured one, and at worst 35% too low."}, "notes": ["The indices and the reflectance, at normal incidence, hold well below the gap and above the vibrations, and the polarisability is by Clausius and Mossotti's relation.", "Tensors have x along a and y in the plane of a and b, and a Born tensor is that of the atom at its site's listed position, with a row for each direction of the field.", "The structure's stability wasn't tested in HSE06.", "The values leave out spin–orbit coupling.", "The remaining notes are on the crystal's structure and ground state.", "Without spin–orbit coupling, a narrow gap in r²SCAN+rVV10 of a compound of Sb, Te, Hg or Tl can be too wide as well as too narrow.", "With spin–orbit coupling a gap in r²SCAN+rVV10 is usually too narrow, so it needn't be nearer the real one than the gap without."], "caution": "Some of these results are doubtful; see the notes after them.", "values": {"electronic_permittivity": 10.8, "refractive_index": 3.28, "principal_refractive_indices": [3.284, 3.284, 3.284], "birefringence": 0.0, "reflectance_below_the_gap": 0.284, "electronic_polarisability_Å3_per_formula_unit": 42.4, "electronic_permittivity_tensor": [[10.8, 0, 0], [0, 10.8, 0], [0, 0, 10.8]], "born_charges_e": [{"site": "Ga", "mean": 2.02}, {"site": "Al", "mean": 1.77, "tensor": [[1.68, 0, 0], [0, 1.81, 0], [0, 0, 1.81]]}, {"site": "Sb", "mean": -1.83, "tensor": [[-1.83, -0.02, -0.02], [-0.02, -1.83, -0.02], [-0.02, -0.02, -1.83]]}]}, "structure": {"cell": {"a": 6.146}, "sites": [["Ga", "1a", 0, 0, 0], ["Al", "3c", 0, 0.5, 0.5], ["Sb", "4e", 0.2494, 0.2494, 0.2494]], "relaxed_in": "r²SCAN+rVV10", "starting_structure": "an ordered model of a disordered alloy, made by putting other elements into a structure from the Materials Project or the Crystallography Open Database and relaxing it with the learned potential PET-OMat"}, "ground_state": {"method": "r²SCAN+rVV10", "program": "dft", "energy_above_hull_meV_per_atom": 2, "magnetic_order": "none"}, "notes_on_the_results": {"notes": ["Where the gap without exact exchange is narrow or closed, as it is here, HSE06's electronic permittivity can be far off."]}, "run_times": {"this_property": ["HSE06 single point (8 atoms, 32 k-points): 8 s on 16 vCPUs (AMD EPYC).", "HSE06 DFPT permittivity and Born charges with their ground state (8 atoms, 32 k-points, 144-point non-uniform k-mesh for the field's response in a reduced basis, 2×2×2 k-mesh for the exact exchange in that response): 8.9 min on 16 vCPUs (AMD EPYC).", "Together these used 2.4 vCPU-hours."]}}